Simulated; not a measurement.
{"formula": "Sn2SiSe4", "space_group": "P2_1/c", "property": "Mössbauer parameters", "of": {"nucleus": "119Sn"}, "method": {"name": "r²SCAN+rVV10", "program": "dft", "known_error": "In our tests its isomer shifts missed 27 measured ones by 0.12 mm/s on average, and its splittings were typically a quarter off, and too large for tin(II)."}, "notes": ["The parameters are for atoms at rest. Velocities are for the γ ray of 23.87 keV. The splitting has the sign of eQVzz, for the excited level's tabulated quadrupole moment Q of −132 mb (Stone, IAEA, INDC(NDS)-0833, 2021). A site's number counts its element's sites in the structure's order.", "The isomer shift is against CaSnO₃ or SnO₂, from the density at the nucleus by a straight line that is fitted to the measured shifts of 27 sites. How well it ranks similar crystals hasn't been tested.", "Spin–orbit coupling is left out, which can move the gradients at and beside Sn. In our tests it moved some heavy elements' by next to nothing, and Bi's in Bi₂Se₃ by over half.", "The remaining notes are on the crystal's structure and ground state.", "The gap in r²SCAN+rVV10 is typically 20 to 30% too narrow, by our tests."], "values": {"sites": {"Sn1": {"isomer_shift_mm_per_s": 3.51, "quadrupole_splitting_mm_per_s": 0.82, "Vzz_1e21_V_per_m2": -9.78, "asymmetry": 0.29, "Vzz_axis": "at 48° to its shortest bond (to Se)"}, "Sn2": {"isomer_shift_mm_per_s": 3.68, "quadrupole_splitting_mm_per_s": 0.55, "Vzz_1e21_V_per_m2": -6.39, "asymmetry": 0.51, "Vzz_axis": "at 15° to its shortest bond (to Se)"}}, "mean_isomer_shift_mm_per_s": 3.59}, "structure": {"cell": {"a": 8.641, "b": 7.199, "c": 13.402, "beta": 108.8}, "sites": [["Sn", "4e", 0.0608, 0.1316, 0.3652], ["Sn", "4e", 0.4446, 0.6411, 0.1268], ["Si", "4e", 0.2946, 0.7466, 0.85], ["Se", "4e", 0.1369, 0.7221, 0.9581], ["Se", "4e", 0.2241, -0.0068, 0.2339], ["Se", "4e", 0.2408, 0.4844, 0.2572], ["Se", "4e", 0.4332, 0.2282, 0.5573]], "relaxed_in": "r²SCAN+rVV10", "starting_structure": "a guess, made by putting other elements into another crystal's structure, and relaxing or resizing it with learned potentials"}, "ground_state": {"method": "r²SCAN+rVV10", "program": "dft", "energy_above_hull_meV_per_atom": 4, "magnetic_order": "none"}, "notes_on_the_results": {"notes": ["By Löwdin's projections, Sn1's valence shell holds 1.87 s and 1.73 p electrons, of which the p orbital along the axis of Vzz holds 0.66 electrons, and the two across it 0.53 each on average; Sn2's valence shell holds 1.91 s and 1.69 p electrons, of which the p orbital along the axis of Vzz holds 0.60 electrons, and the two across it 0.54 each on average. These counts move charge from anions to cations, so they compare only between sites with like neighbours, and to about 0.03 electron. In our tests an imbalance of under 0.2 electron followed the gradient poorly. In a few test crystals an s electron was worth about +3.6 mm/s of shift, and a p electron −0.4."]}, "run_times": {"this_property": ["r²SCAN+rVV10 single point with electric field gradients (28 atoms, 48 k-points): 29 s on 16 vCPUs (AMD EPYC).", "r²SCAN+rVV10 single point (28 atoms, 48 k-points): 47 s on 16 vCPUs (AMD EPYC).", "Together these used 20 vCPU-minutes."]}}